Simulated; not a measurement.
{"formula": "BaSn2IF5", "space_group": "Pmma", "property": "band gap", "method": {"name": "HSE06, without phonons or spin–orbit coupling, but for the values that name the coupling", "program": "dft", "known_error": "In our tests on 31 oxides and halides of Zn, Cd, Ga, In, Ge, Sn or Sb, HSE06's gap was nearly always narrower than the measured one, by 0.55 eV on average."}, "notes": ["The change that spin–orbit coupling makes to the gap is from HSE06 made self-consistent with it."], "structure": {"cell": {"a": 9.259, "b": 4.251, "c": 9.384}, "sites": [["Ba", "2e", 0.25, 0, 0.0307], ["Sn", "4j", 0.0386, 0.5, 0.7084], ["I", "2e", 0.25, 0, 0.4233], ["F", "2f", 0.25, 0.5, 0.8372], ["F", "4i", 0.0597, 0, 0.8096], ["F", "4j", 0.0975, 0.5, 0.1159]], "relaxed_in": "r²SCAN", "starting_structure": "a calculated one from the Open Quantum Materials Database"}, "values": {"band_gap_eV": 3.39, "gap_type": "direct", "valence_top_at": "Γ", "conduction_bottom_at": "Γ", "least_direct_gap_eV": 3.39, "band_gap_with_spin_orbit_eV": 3.21, "least_direct_gap_with_spin_orbit_eV": 3.21}, "ground_state": {"method": "r²SCAN", "program": "dft", "energy_above_hull_meV_per_atom": 0, "band_gap_eV": 2.94, "band_gap_with_spin_orbit_eV": 2.77, "magnetic_order": "none"}, "run_times": {"this_property": ["HSE06 single point with band energies (18 atoms, 32 k-points, bands at 1 k-point): 39 s on 16 vCPUs (AMD EPYC).", "HSE06 single point (18 atoms, 12 k-points): 15 s on 16 vCPUs (AMD EPYC).", "HSE06+SOC single point (18 atoms, 12 k-points): 64 s on 16 vCPUs (AMD EPYC).", "Together these used 31 vCPU-minutes."]}}